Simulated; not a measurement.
{"formula": "Rb2VF5", "space_group": "P4/mmm", "property": "magnetic ground state among collinear orders", "method": {"name": "r²SCAN+U (U = 1 eV on V)", "program": "dft", "known_error": "On oxides and halides with a U in our tests, it told rightly whether a magnet has a net moment or is an antiferromagnet in 158 of 184, missed measured ordered moments by 0.3 μB on average, and gave an order to 10 of 11 that really have none. Its competing phases and elements may have used any of our builds. Put on one zero, their energies agreed within 0.13 meV per atom in nine of ten, but about one magnetic run in fifty ended in another state."}, "notes": ["The moments are spins alone, and a site's is that within a sphere whose radius is about 0.4 of its atom's shortest bond.", "In our tests on five chlorides and bromides, the gap in r²SCAN with a U was up to 1.5 eV too narrow. We have tested no fluoride, whose gap may be several eV too narrow."], "caution": "Some of these results are doubtful; see the notes after them.", "structure": {"cell": {"a": 6.173, "c": 3.994}, "sites": [["Rb", "2e", 0, 0.5, 0.5], ["V", "1a", 0, 0, 0], ["F", "1b", 0, 0, 0.5], ["F", "4j", 0.2189, 0.2189, 0]], "relaxed_in": "r²SCAN+U (U = 1 eV on V)", "starting_structure": "a calculated one, made by putting other elements into a structure from the Materials Project or the Crystallography Open Database and relaxing it with the learned potential PET-OMat"}, "values": {"magnetic_order": "antiferromagnetic", "kind_of_order_is_decided_in_this_method": true, "net_moment_μB_per_formula_unit": 0.0, "site_moments_μB": {"V": [1.52, -1.52]}, "list_of_orders": [{"order": "the ground state's order (spins opposed in all of the V–V pairs at 4.00 Å and all at 6.17 Å)", "energy_meV_per_magnetic_atom": -12.7}, {"order": "spins opposed in all of the V–V pairs at 4.00 Å and half at 6.17 Å", "energy_meV_per_magnetic_atom": -12.7}, {"order": "spins opposed in all of the V–V pairs at 4.00 Å and none at 6.17 Å", "energy_meV_per_magnetic_atom": -12.7}, {"order": "spins opposed in none of the V–V pairs at 4.00 Å and all at 6.17 Å", "energy_meV_per_magnetic_atom": 0.0}, {"order": "parallel spins", "energy_meV_per_magnetic_atom": 0}]}, "ground_state": {"method": "r²SCAN+U", "program": "dft", "energy_above_hull_meV_per_atom": 0}, "notes_on_the_results": {"notes": ["By their coarse meshes of k-points, the list's energies can be several meV off.", "Spins are opposed in all of the V–V pairs at 3.99 Å. The spins form alternating (111) layers, 2.9 Å apart. The pairs that F bridges at over 140° are V–F–V at 3.99 Å (180°), all opposed.", "This is the lowest state found from seven collinear starts. The list's distances and energies, per V, are from rougher runs with fewer k-points, on the structure relaxed from parallel spins. With the two compared states relaxed and with the full k-points, this state lies 12.9 meV per V below parallel spins. The list leaves out further states, from 0.0 up.", "The electrons with a U may settle in several states, and this is the lowest that a search found in this cell."]}}